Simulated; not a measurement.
{"formula": "Ta6NbW", "space_group": "Cmmm", "property": "Bader charges", "method": {"name": "r²SCAN, with Bader's analysis of the density", "program": "our DFT code", "known_error": "In our tests on over 100 crystals, our DFT code's and VASP's mean charges of an element differed by 0.01 e in the median, and by about 0.3 e at most, in perchlorates, where our DFT code's match a calculation with all the electrons."}, "notes": ["Sites are numbered by element in the order of the structure's list, and are given only where an element's atoms differ by 0.05 e or more.", "A Bader charge is not an oxidation state: in a salt it's usually smaller, and in an alloy it also counts how the atoms share the space.", "Our own script averages the atoms' charges, and gives any maximum of the density on a bond between two like atoms of a non-metal or metalloid to those atoms.", "Electrons between the atoms, as in an electride, count as an atom's unless the density has a maximum there.", "The values leave out spin–orbit coupling."], "values": {"mean_charges_e": {"Ta": 0.12, "Nb": 0.24, "W": -0.97}, "charges_of_unlike_sites_e": {"Ta1": 0.17, "Ta2": 0.18, "Ta3": 0.02}, "mean_basin_volumes_Å3": {"Ta": 17.4, "Nb": 16.5, "W": 20.8}}, "structure": {"cell": {"a": 6.578, "b": 9.286, "c": 4.642}, "sites": [["Ta", "4e", 0.25, 0.25, 0], ["Ta", "4h", 0.2551, 0, 0.5], ["Ta", "4j", 0, 0.2487, 0.5], ["Nb", "2a", 0, 0, 0], ["W", "2b", 0.5, 0, 0]], "relaxed_in": "r²SCAN", "starting_structure": "a calculated one from the Alexandria database"}, "ground_state": {"method": "r²SCAN", "program": "our DFT code", "energy_above_hull_meV_per_atom": 20, "magnetic_order": "none"}, "run_times": {"this_property": ["Our DFT code, r²SCAN single point with Bader charges (8 atoms, 648 k-points): 43 s on 4 vCPUs (AMD EPYC)."]}}